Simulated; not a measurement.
{"material": "amorphous SiO₂/largely crystalline HfO₂ with an oxide layer of 75% Ca and 25% P", "family": "dipole layers between amorphous silica and largely crystalline hafnia", "design": {"dopant": "P", "codopant": "Ca", "share": 75}, "added_cations_1e14_per_cm2": {"Ca": 5.44, "P": 1.81}, "method": "Learned potentials made this structure. NEP89 quenched the two films, and PET-MAD relaxed them, and then, with every mass set to 25 u, melted the middle of the stack at 5000 K, held it at 3200 K for 4.5 ps, cooled it to 1400 K in 9 ps and then to 100 K, and relaxed it. r²SCAN at 500 eV (PAW, Γ point, dipole correction) then relaxed it for up to 12 steps, towards 0.12 eV/Å. Atoms tagged 0 stayed where the potentials put them, and those tagged 2 moved as one body. The undoped stacks' and crystalline oxides' values were calculated beforehand in the DFT code, with the same PAW files. A threshold shift is the vacuum step of a blank, which is the same stack with a layer of HfO₂, less this stack's. In trials with P alone, no chain of bonds joined the silica to the hafnia in 3 of 16 cells. The shift of such a cell is that of two separate faces with the oxide between them, and not of a bonded gate stack.", "check_against_measurements": "This method missed its check: for six elements, differences between mean shifts were 0.32 V off, where 0.25 was allowed and predicting no change gives 0.44. That supports a large change's direction, and not its size. The other quantities are unchecked. No measured shift was compared for Ca. No measured shift was compared for P.", "limits": "There is no silicon channel, gate metal or fixed charge, and the layer was put at the interface by hand. The potentials have no explicit long-range electrostatics. PET-MAD's energies favour large dipoles more than r²SCAN's do, so it probably exaggerates differences between layers. The slab's free faces can set its gap. The melt's height is fixed by an assumed volume for each oxide, which the added thickness mostly repeats.", "note": "This is one small glass. Its step scatters from glass to glass by 0.6 to 1.2 V, depending on the layer, so only the mean of many is a prediction. A state's shares are as the DFT code divides it among the atoms, and another division would give other shares.", "zero_of_the_shifts": "The blank only adds HfO₂ to HfO₂, which should shift nothing, yet its vacuum step lies 0.26 ± 0.05 V from that of the stack with no layer, for an unknown cause. So the zero of these shifts is unsure by about that much, and those from the blank were mostly more negative than the measured ones.", "threshold_shift_of_all_cells_V": {"mean": -0.69, "standard_error": 0.088, "cells": 128, "mean_from_the_stack_with_no_layer": -0.425}, "r2SCAN": {"vacuum_step_hafnia_less_silica_eV": -0.294, "slab_gap_eV": 4.171, "highest_filled_state_shares": {"O": 0.96, "Si": 0.01, "Hf": 0.03, "P": 0.0, "Ca": 0.0}, "lowest_empty_state_shares": {"O": 0.47, "Si": 0.01, "Hf": 0.44, "P": 0.01, "Ca": 0.07}, "threshold_shift_V": -1.396, "largest_force_left_eV_per_angstrom": 0.085, "dopants": {"Ca": {"effective_coordination_number": 4.51, "oxygen_bond_angstrom": 2.327, "share_of_its_oxygens_on_Si": 0.63, "share_of_its_oxygens_on_Hf": 0.59}, "P": {"effective_coordination_number": 3.98, "oxygen_bond_angstrom": 1.534, "share_of_its_oxygens_on_Si": 0.12, "share_of_its_oxygens_on_Hf": 0.75}}, "Si_O_Si_bridges": 40, "oxygens_on_one_Si": 17, "O_O_bonds": 0}, "structure_from_the_learned_potentials": {"cell_angstrom": [10.5, 10.5, 29.0], "elements": "O O O O O O O O O Si O O Si Si O Si Si Si O O O O O O O Si O O O O O Si O O O O O O O O O O Si Si Si O Si O O O Si O O O Si Si O O Si Si Si O Si O Si Si O O Si O Si Si O Hf O O O O O O O Hf Hf O O O Hf Hf O Hf O O O Hf Hf O Hf O O O Hf O O O O O O Hf O O O O Hf O O Hf O Hf Hf O O O O Hf O Hf O O O O O Hf O Hf Hf O Hf Hf O Hf O Hf O O P O Ca O Ca O O O O O Ca P O Ca O O Ca O Ca", "tags": "1001000100101011101011011101100011011110001100100000001011101111101100002221211212211121211222111111121212112122211111221221121112222212212221221111111111111111111", "positions_angstrom": [[5.08, 3.194, 10.135], [7.977, 2.748, 6.932], [0.426, 9.484, 7.514], [4.997, 0.602, 14.681], [2.584, 2.646, 5.804], [4.185, 0.449, 6.265], [9.515, 9.741, 5.327], [1.71, 5.793, 10.012], [2.039, 4.202, 7.83], [7.746, 1.691, 8.127], [1.522, 9.383, 11.531], [6.371, 1.012, 7.67], [6.205, 2.079, 10.841], [0.568, 9.525, 5.888], [3.895, 4.448, 14.254], [5.279, 4.857, 9.812], [1.664, 5.844, 11.669], [9.56, 9.828, 8.302], [6.833, 8.822, 10.407], [1.297, 8.131, 5.39], [8.607, 6.085, 10.189], [5.644, 0.594, 10.22], [8.597, 4.931, 5.69], [8.731, 7.987, 12.226], [7.391, 2.184, 9.579], [2.723, 3.701, 13.477], [0.085, 3.268, 6.302], [9.652, 3.85, 11.214], [8.098, 5.443, 12.724], [8.351, 9.051, 7.546], [9.152, 0.88, 8.132], [5.559, 10.349, 6.923], [5.278, 1.872, 12.323], [0.061, 6.006, 12.053], [2.138, 6.81, 7.566], [3.59, 10.202, 12.736], [9.363, 9.326, 9.862], [7.385, 2.751, 11.815], [2.334, 4.377, 12.036], [9.245, 4.48, 8.274], [2.243, 1.184, 7.956], [7.773, 6.522, 7.641], [9.176, 5.356, 11.516], [2.927, 10.075, 11.214], [9.147, 3.828, 6.766], [1.614, 5.299, 5.507], [4.516, 1.494, 18.005], [8.038, 7.598, 5.304], [1.598, 0.23, 5.554], [6.657, 4.666, 8.901], [1.607, 3.85, 6.312], [4.051, 5.562, 8.824], [10.165, 6.702, 6.67], [6.602, 9.758, 5.783], [9.018, 2.417, 11.681], [1.216, 6.734, 6.231], [10.306, 3.217, 16.182], [8.14, 10.374, 12.191], [5.481, 9.504, 9.822], [2.69, 1.112, 6.387], [8.972, 0.406, 13.515], [2.758, 1.025, 10.558], [8.308, 9.117, 11.128], [4.025, 9.114, 10.415], [4.259, 1.074, 13.304], [8.066, 5.465, 8.822], [5.437, 5.516, 11.223], [9.769, 1.397, 10.752], [8.619, 6.443, 6.268], [5.19, 9.317, 8.155], [2.451, 5.576, 8.578], [8.099, 9.102, 5.934], [5.626, 4.01, 21.878], [4.156, 7.51, 23.265], [2.861, 2.263, 23.64], [6.938, 5.865, 20.064], [5.303, 9.26, 23.691], [4.532, 2.445, 19.308], [6.944, 3.175, 15.074], [8.156, 4.012, 21.688], [4.75, 2.452, 16.704], [6.743, 5.76, 22.169], [1.492, 2.263, 22.166], [1.69, 2.221, 19.979], [7.177, 2.317, 19.999], [2.324, 4.122, 17.924], [1.493, 9.262, 22.163], [1.353, 8.678, 13.407], [0.054, 2.26, 23.692], [8.173, 3.964, 16.377], [4.594, 8.297, 18.859], [2.862, 9.265, 23.638], [2.86, 5.766, 23.639], [4.156, 0.51, 23.268], [7.816, 4.165, 19.506], [2.268, 7.239, 17.673], [3.177, 3.817, 19.658], [10.467, 7.617, 14.614], [1.242, 5.349, 16.03], [4.114, 5.653, 19.493], [0.84, 8.063, 16.506], [2.906, 7.512, 21.681], [9.743, 0.621, 18.938], [5.301, 5.759, 23.691], [10.1, 6.889, 17.519], [8.111, 5.763, 23.645], [7.087, 9.358, 19.883], [1.337, 0.368, 19.099], [0.376, 4.013, 21.879], [9.512, 4.306, 18.531], [0.377, 7.512, 21.878], [0.055, 9.262, 23.691], [9.407, 7.512, 23.271], [6.891, 4.412, 17.783], [8.013, 1.915, 17.235], [0.684, 5.365, 18.177], [7.11, 7.565, 17.42], [6.443, 1.414, 15.835], [4.155, 4.009, 23.269], [8.156, 0.512, 21.686], [5.139, 7.091, 15.977], [8.113, 2.264, 23.646], [8.158, 7.511, 21.687], [8.717, 6.951, 13.94], [1.504, 5.775, 19.976], [6.744, 2.262, 22.171], [3.176, 0.545, 17.998], [0.782, 9.887, 17.265], [8.058, 0.458, 14.891], [2.906, 0.512, 21.682], [5.628, 0.512, 21.879], [9.409, 0.51, 23.269], [0.378, 0.512, 21.875], [1.492, 5.763, 22.165], [6.371, 7.634, 19.271], [5.303, 2.261, 23.695], [6.744, 9.261, 22.168], [7.805, 0.673, 19.148], [5.63, 7.511, 21.878], [9.406, 4.011, 23.272], [8.112, 9.264, 23.644], [2.974, 7.319, 19.565], [2.904, 4.012, 21.684], [0.054, 5.762, 23.693], [0.371, 4.352, 15.28], [1.184, 3.734, 14.153], [4.095, 1.652, 8.935], [2.232, 7.018, 12.592], [6.018, 4.342, 13.044], [9.544, 5.02, 14.869], [5.871, 0.487, 17.782], [9.32, 1.992, 13.245], [10.351, 10.149, 13.915], [7.304, 8.116, 14.957], [4.043, 4.753, 16.466], [6.653, 7.159, 15.989], [3.004, 2.11, 13.494], [9.916, 0.916, 16.284], [7.331, 5.834, 15.522], [2.312, 8.729, 15.145], [3.965, 9.124, 16.636], [1.73, 9.153, 19.981], [0.945, 2.037, 9.682]]}, "structure_after_r2SCAN": {"cell_angstrom": [10.5, 10.5, 29.0], "elements": "O O O O O O O O O Si O O Si Si O Si Si Si O O O O O O O Si O O O O O Si O O O O O O O O O O Si Si Si O Si O O O Si O O O Si Si O O Si Si Si O Si O Si Si O O Si O Si Si O Hf O O O O O O O Hf Hf O O O Hf Hf O Hf O O O Hf Hf O Hf O O O Hf O O O O O O Hf O O O O Hf O O Hf O Hf Hf O O O O Hf O Hf O O O O O Hf O Hf Hf O Hf Hf O Hf O Hf O O P O Ca O Ca O O O O O Ca P O Ca O O Ca O Ca", "tags": "1001000100101011101011011101100011011110001100100000001011101111101100002221211212211121211222111111121212112122211111221221121112222212212221221111111111111111111", "positions_angstrom": [[5.086, 3.253, 10.183], [7.977, 2.748, 6.932], [0.426, 9.484, 7.514], [5.011, 0.678, 14.694], [2.584, 2.646, 5.804], [4.185, 0.449, 6.265], [9.515, 9.741, 5.327], [1.674, 5.827, 9.969], [2.039, 4.202, 7.83], [7.746, 1.691, 8.127], [1.533, 9.54, 11.411], [6.371, 1.012, 7.67], [6.224, 2.127, 10.842], [0.568, 9.525, 5.888], [4.02, 4.606, 14.123], [5.286, 4.9, 9.807], [1.714, 5.929, 11.616], [9.56, 9.828, 8.302], [6.849, 8.902, 10.396], [1.297, 8.131, 5.39], [8.637, 6.141, 10.148], [5.635, 0.655, 10.191], [8.597, 4.931, 5.69], [8.815, 8.082, 12.159], [7.384, 2.208, 9.564], [2.836, 3.837, 13.399], [0.085, 3.268, 6.302], [9.7, 3.946, 11.169], [8.148, 5.569, 12.674], [8.351, 9.051, 7.546], [9.152, 0.88, 8.132], [5.559, 10.349, 6.923], [5.373, 1.881, 12.336], [0.117, 6.09, 12.032], [2.138, 6.81, 7.566], [3.581, 10.316, 12.698], [9.388, 9.362, 9.853], [7.423, 2.862, 11.762], [2.426, 4.476, 11.946], [9.245, 4.48, 8.274], [2.243, 1.184, 7.956], [7.773, 6.522, 7.641], [9.229, 5.45, 11.484], [2.961, 10.206, 11.155], [9.147, 3.828, 6.766], [1.614, 5.299, 5.507], [4.666, 1.851, 17.846], [8.038, 7.598, 5.304], [1.598, 0.23, 5.554], [6.657, 4.666, 8.901], [1.607, 3.85, 6.312], [4.051, 5.562, 8.824], [10.165, 6.702, 6.67], [6.602, 9.758, 5.783], [9.05, 2.518, 11.616], [1.216, 6.734, 6.231], [10.458, 3.433, 16.089], [8.164, 10.473, 12.141], [5.487, 9.562, 9.814], [2.69, 1.112, 6.387], [9.021, 0.516, 13.444], [2.848, 1.168, 10.524], [8.326, 9.199, 11.101], [4.033, 9.189, 10.409], [4.296, 1.153, 13.302], [8.066, 5.465, 8.822], [5.482, 5.644, 11.164], [9.791, 1.497, 10.681], [8.619, 6.443, 6.268], [5.19, 9.317, 8.155], [2.451, 5.576, 8.578], [8.099, 9.102, 5.934], [5.83, 4.43, 21.657], [4.361, 7.931, 23.045], [3.065, 2.684, 23.42], [7.117, 6.27, 19.849], [5.507, 9.68, 23.47], [4.702, 2.855, 19.107], [7.062, 3.402, 14.923], [8.36, 4.432, 21.467], [4.892, 2.755, 16.506], [6.947, 6.18, 21.948], [1.696, 2.683, 21.945], [1.879, 2.657, 19.768], [7.356, 2.708, 19.801], [2.525, 4.534, 17.723], [1.697, 9.682, 21.942], [1.427, 8.812, 13.28], [0.258, 2.68, 23.471], [8.29, 4.181, 16.253], [4.705, 8.733, 18.635], [3.066, 9.685, 23.417], [3.064, 6.186, 23.418], [4.36, 0.93, 23.047], [7.952, 4.567, 19.311], [2.391, 7.577, 17.468], [3.375, 4.255, 19.451], [10.568, 7.792, 14.515], [1.302, 5.624, 15.869], [4.321, 6.106, 19.292], [0.951, 8.428, 16.368], [3.11, 7.932, 21.46], [9.918, 1.01, 18.745], [5.505, 6.18, 23.47], [10.239, 7.266, 17.413], [8.315, 6.183, 23.424], [7.235, 9.73, 19.696], [1.514, 0.787, 18.921], [0.58, 4.433, 21.658], [9.611, 4.676, 18.273], [0.581, 7.933, 21.657], [0.259, 9.682, 23.47], [9.611, 7.932, 23.05], [6.967, 4.67, 17.61], [8.14, 2.194, 17.055], [0.828, 5.725, 17.992], [7.207, 7.916, 17.268], [6.548, 1.654, 15.705], [4.359, 4.43, 23.048], [8.361, 0.932, 21.466], [5.271, 7.329, 15.828], [8.317, 2.684, 23.425], [8.362, 7.931, 21.466], [8.828, 7.079, 13.881], [1.688, 6.154, 19.771], [6.948, 2.682, 21.95], [3.321, 0.925, 17.829], [0.97, 10.258, 17.096], [8.109, 0.609, 14.81], [3.11, 0.932, 21.461], [5.832, 0.932, 21.658], [9.613, 0.93, 23.049], [0.582, 0.932, 21.654], [1.696, 6.184, 21.944], [6.446, 8.025, 19.12], [5.507, 2.681, 23.475], [6.948, 9.682, 21.947], [7.992, 1.034, 19.028], [5.834, 7.931, 21.657], [9.61, 4.431, 23.052], [8.316, 9.684, 23.423], [3.112, 7.745, 19.34], [3.108, 4.432, 21.463], [0.258, 6.182, 23.472], [0.487, 4.559, 15.175], [1.309, 3.926, 14.069], [4.139, 1.76, 8.865], [2.298, 7.138, 12.476], [6.105, 4.495, 12.964], [9.645, 5.171, 14.728], [6.006, 0.836, 17.652], [9.385, 2.097, 13.168], [10.408, 10.281, 13.835], [7.417, 8.341, 14.779], [4.307, 5.032, 16.306], [6.778, 7.439, 15.857], [3.082, 2.241, 13.463], [10.036, 1.182, 16.133], [7.491, 6.104, 15.457], [2.409, 8.972, 14.975], [4.096, 9.491, 16.378], [1.909, 9.56, 19.775], [1.002, 2.13, 9.676]]}, "run_times": ["melt and quench of 2 cells with the learned potential PET-MAD, 64 runs (163 atoms): 2,156 to 5,299 s each on 4 vCPUs (AMD EPYC, Intel Xeon).", "r²SCAN relaxation, 128 runs (163 atoms): 114 to 1,486 s each on 16 vCPUs (AMD EPYC, Intel Xeon).", "HSE06 single point, 4 runs (163 atoms): 415 to 686 s each on 16 vCPUs (AMD EPYC, Intel Xeon)."]}